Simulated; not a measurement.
{"formula": "Ca2N", "space_group": "R-3m", "property": "relaxed structure and ground state", "method": {"name": "vdW-DF2", "program": "VASP 6.6.1", "in_general": "The crystal is relaxed with density functional theory in VASP, a plane-wave PAW code, using vdW-DF2, a nonlocal van der Waals functional, with spin. DFT starts from a learned potential's guess (PET-MAD or PET-OMat) where that lies near the starting structure, and from the starting structure too where the guess goes far. A few collinear magnetic orders are tried wherever a moment survives, and the relaxation keeps the starting symmetry unless such an order lowers it. All this is at 0 K, for perfectly ordered crystals, without zero-point energy, spin–orbit coupling or a Hubbard U. VASP gives the energies, forces and stresses, and our own optimiser moves the atoms and the cell, with the stress corrected for the finite cutoff."}, "values": {"volume_Å3_per_atom": 24.43, "density_g_per_cm3": 2.13, "formation_energy_eV_per_atom": -0.937, "band_gap_eV": 0.0, "magnetic_order": "none"}, "structure": {"cell": {"a": 3.64, "c": 19.162}, "sites": [["Ca", "6c", 0, 0, 0.2674], ["N", "3a", 0, 0, 0]], "relaxed_in": "vdW-DF2", "starting_structure": "a measured one from the Crystallography Open Database", "before_relaxation": {"space_group": "R-3m", "cell": {"a": 3.627, "c": 18.972}, "sites": [["Ca", "6c", 0, 0, 0.2663], ["N", "3a", 0, 0, 0]]}}, "measured": ["Measured at 298 K: a = 3.627 Å and c = 18.972 Å (Baker et al., Acta Crystallographica E, 2001; COD 2200084). The relaxed volume is 1.7% larger. In the measured cell, the relaxed fractional coordinates put every atom within 0.03 Å of its measured place."], "notes_on_the_results": {"notes": ["Relaxed Ca₂N: space group R-3m, 3 atoms in the primitive cell, 24.43 Å³ per atom, 2.13 g/cm³", "Neighbours: Ca has 3 N at 2.45 Å [CaN₃, with angles of 96°]. N has 6 Ca at 2.45 Å [NCa₆ octahedron, angles 84 to 96°]. The shortest Ca–Ca distance is 3.29 Å.", "The strongest bonds, judged by their lengths, form layers, and the shortest contact between those is Ca–Ca at 4.40 Å.", "Formation energy: −0.937 eV per atom, from fcc Ca (space group Fm-3m) and N₂ molecules.", "Magnetism: no moments survive from a start with parallel spins. The first, coarse run had moments, which died in the relaxation.", "Band gap (vdW-DF2): none, so it is a metal. The density of states at the Fermi level, averaged over about 0.1 eV, is 0.32 per eV per atom."]}, "run_times": {"this_calculation": ["VASP, vdW-DF2 single point (3 atoms, 64 k-points, spin-polarised, light settings): 22 s on 16 vCPUs (AMD EPYC).", "The learned potential PET-OMat, finite-difference Hessian to precondition DFT's relaxation, 2 runs (3 atoms): 8 to 10 s each on 4 vCPUs (AMD EPYC).", "VASP, vdW-DF2 relaxation, 2 runs (3 atoms): 2.2 min (256 k-points, spin-polarised, 5 steps) and 3.1 min (1,728 k-points, 3 steps) on 16 vCPUs (AMD EPYC).", "VASP, vdW-DF2 single point with band energies (3 atoms, 722 k-points, bands at 180 k-points): 57 s on 16 vCPUs (AMD EPYC).", "Together these used 1.8 vCPU-hours."]}}